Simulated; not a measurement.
{"formula": "InAlN2", "space_group": "I-42d", "property": "shifts of the vibrations at Γ with pressure", "method": {"name": "harmonic modes at Γ, from force constants by perturbation theory in r²SCAN, in cells with 2% less and more volume, with the shape and atoms relaxed", "program": "The DFT code, with our own scripts for the modes and their slopes", "known_error": "In our tests on 14 insulators without moments, half of 62 measured slopes, all under 10 cm⁻¹ per GPa, were met within 0.4, and nine in ten within 1.1."}, "notes": ["A Grüneisen parameter is −d ln ν/d ln V, and a slope is that times the frequency over the bulk modulus, both at zero pressure and 0 K.", "In our tests, two codes' Grüneisen parameters differed by up to 0.15 for lines above 170 cm⁻¹, and mostly by up to 0.4 for those from 90 to 150, and none under 90 was compared. For a line near 90 cm⁻¹ that pressure softens fast, they were −5.9 and −4.4.", "Polar modes are taken at their transverse frequencies.", "The remaining notes are on the crystal's structure and ground state.", "The gap in r²SCAN is typically 20 to 30% too narrow, by our tests."], "values": {"highest_mode_slope_cm-1_per_GPa": 6.6, "highest_mode_gruneisen_parameter": 1.62, "least_gruneisen_parameter_of_modes_from_50_cm-1": 0.1, "modes": [{"frequency_cm-1": 152, "symmetry": "E", "allowed_in": "Raman and infrared", "gruneisen_parameter": 0.1, "slope_cm-1_per_GPa": 0.1, "kinetic_energy_and_motion": "In 92%"}, {"frequency_cm-1": 174, "symmetry": "B1", "allowed_in": "Raman", "gruneisen_parameter": 0.59, "slope_cm-1_per_GPa": 0.6, "kinetic_energy_and_motion": "In 94%"}, {"frequency_cm-1": 224, "symmetry": "B2", "allowed_in": "Raman and infrared", "gruneisen_parameter": 0.66, "slope_cm-1_per_GPa": 0.9, "kinetic_energy_and_motion": "Al 48%, In 30%, N 23%"}, {"frequency_cm-1": 294, "symmetry": "E", "allowed_in": "Raman and infrared", "gruneisen_parameter": 0.86, "slope_cm-1_per_GPa": 1.4, "kinetic_energy_and_motion": "Al 49%, In 29%, N 22%"}, {"frequency_cm-1": 411, "symmetry": "E", "allowed_in": "Raman and infrared", "gruneisen_parameter": 0.76, "slope_cm-1_per_GPa": 1.8, "kinetic_energy_and_motion": "Al 79%, N 16%"}, {"frequency_cm-1": 473, "symmetry": "B1", "allowed_in": "Raman", "gruneisen_parameter": 0.86, "slope_cm-1_per_GPa": 2.4, "kinetic_energy_and_motion": "Al 83%"}, {"frequency_cm-1": 513, "symmetry": "E", "allowed_in": "Raman and infrared", "gruneisen_parameter": 1.25, "slope_cm-1_per_GPa": 3.7, "kinetic_energy_and_motion": "N 93%"}, {"frequency_cm-1": 539, "symmetry": "B2", "allowed_in": "Raman and infrared", "gruneisen_parameter": 1.08, "slope_cm-1_per_GPa": 3.3, "kinetic_energy_and_motion": "N 82%, Al 15%"}, {"frequency_cm-1": 576, "symmetry": "A2", "allowed_in": "neither Raman nor infrared", "gruneisen_parameter": 1.21, "slope_cm-1_per_GPa": 4.0, "kinetic_energy_and_motion": "N 100%"}, {"frequency_cm-1": 589, "symmetry": "E", "allowed_in": "Raman and infrared", "gruneisen_parameter": 1.52, "slope_cm-1_per_GPa": 5.2, "kinetic_energy_and_motion": "N 67%, Al 32%; stretches Al–N"}, {"frequency_cm-1": 599, "symmetry": "A1", "allowed_in": "Raman", "gruneisen_parameter": 1.34, "slope_cm-1_per_GPa": 4.6, "kinetic_energy_and_motion": "N 100%"}, {"frequency_cm-1": 640, "symmetry": "B1", "allowed_in": "Raman", "gruneisen_parameter": 1.47, "slope_cm-1_per_GPa": 5.4, "kinetic_energy_and_motion": "N 86%; stretches Al–N"}, {"frequency_cm-1": 676, "symmetry": "E", "allowed_in": "Raman and infrared", "gruneisen_parameter": 1.72, "slope_cm-1_per_GPa": 6.7, "kinetic_energy_and_motion": "N 79%, Al 21%; stretches Al–N"}, {"frequency_cm-1": 697, "symmetry": "A2", "allowed_in": "neither Raman nor infrared", "gruneisen_parameter": 1.3, "slope_cm-1_per_GPa": 5.2, "kinetic_energy_and_motion": "N 100%; stretches Al–N"}, {"frequency_cm-1": 702, "symmetry": "B2", "allowed_in": "Raman and infrared", "gruneisen_parameter": 1.62, "slope_cm-1_per_GPa": 6.6, "kinetic_energy_and_motion": "N 79%, Al 21%; stretches Al–N"}], "bulk_modulus_GPa": 174, "percent_change_of_axes_for_1_percent_of_volume": {"a": 0.32, "c": 0.36}}, "structure": {"cell": {"a": 4.707, "c": 9.184}, "sites": [["In", "4a", 0, 0, 0], ["Al", "4b", 0, 0, 0.5], ["N", "8d", 0.2985, 0.25, 0.125]], "relaxed_in": "r²SCAN", "starting_structure": "a calculated one from the Alexandria database"}, "ground_state": {"method": "r²SCAN", "program": "dft", "energy_above_hull_meV_per_atom": 35, "magnetic_order": "none"}, "notes_on_the_results": {"notes": ["A separate calculation of its harmonic spectrum, by frozen waves, found no imaginary mode at its own wavevectors.", "The remaining notes are on the crystal's structure and ground state.", "Another structure of this formula, one from the Materials Project in space group Pna2_1, lies 22 meV per atom below the crystal."]}, "run_times": {"this_property": ["r²SCAN relaxation in a fixed cell, 5 runs (8 atoms, 400 k-points): from 7 s (1 step) to 10 s (2 steps) on 4 vCPUs (AMD EPYC), summing to 43 s.", "r²SCAN DFPT Γ-point phonons with their ground state, 3 runs (8 atoms, 128 k-points): 10 to 16 s each on 16 vCPUs (AMD EPYC), summing to 40 s.", "Together these used 14 vCPU-minutes."]}}